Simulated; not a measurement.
{"formula": "Li2CeSc2Se6", "space_group": "C2/m", "property": "band gap", "method": {"name": "HSE06, without phonons or spin–orbit coupling, but for the values that name the coupling", "program": "dft", "known_error": "In our three tests on gaps that end in an empty f level, HSE06 without spin–orbit coupling lay 0 to 1.1 eV above the measured optical gap."}, "notes": ["HSE06's band edges were sought on its k-mesh, at points where the ground state's bands lie at or near their edges, and where its own levels pointed to a narrower gap. So a place that symmetry doesn't fix is usually taken from those bands, and is only rough.", "Coordinates of k are in the reciprocal axes of the conventional cell.", "The remaining notes are on the crystal's structure and ground state.", "r²SCAN leaves the 4f electron of trivalent Ce at the Fermi level, which can make an insulator a metal. A partly filled 4f shell has several states in r²SCAN, and a calculation can end in one that is up to 0.1 eV per atom above the lowest."], "caution": "The crystal's structure or ground state is in some doubt; see the notes after the results.", "structure": {"cell": {"a": 6.831, "b": 11.916, "c": 6.818, "beta": 109.6}, "sites": [["Li", "4g", 0, 0.1672, 0], ["Ce", "2c", 0, 0, 0.5], ["Sc", "4h", 0, 0.3338, 0.5], ["Se", "4i", 0.2636, 0, 0.2578], ["Se", "8j", 0.2497, 0.3253, 0.2589]], "relaxed_in": "r²SCAN", "starting_structure": "a calculated one from the Alexandria database"}, "values": {"band_gap_eV": 1.85, "gap_type": "indirect", "valence_top_at": "near k = (0, 0.42, 0)", "conduction_bottom_at": "zone-boundary point k = (0, 1, 0.5)", "least_direct_gap_eV": 1.98, "least_direct_gap_at": "near k = (0, 0.5, 0)", "band_gap_with_spin_orbit_eV": 1.76}, "ground_state": {"method": "r²SCAN", "program": "dft", "energy_above_hull_meV_per_atom": 54, "band_gap_eV": 0.99, "magnetic_order": "none"}, "notes_on_the_results": {"notes": ["The gap with spin–orbit coupling is HSE06's, less the 0.09 eV that the coupling takes from the gap in r²SCAN on this structure.", "The remaining notes are on the crystal's structure and ground state.", "Its Ce comes out tetravalent, with no moment, which is doubtful in a compound without N, O, F or Cl: in our tests Ce was trivalent in all 30 such compounds that had a gap and a measured structure, though most of their formulas ask for that. So the real crystal, if it exists, may have moments on Ce, and then a narrower gap or none, whatever the method's usual error."]}, "run_times": {"this_property": ["HSE06 single point with band energies (11 atoms, 4×4×4 k-mesh, bands at 2 k-points): 2.1 min on 16 vCPUs (Intel Xeon).", "r²SCAN+SOC single point with band energies (11 atoms, 4×4×4 k-mesh, with a search for the band edges over many further k-points): 20 s on 16 vCPUs (Intel Xeon).", "Together these used 40 vCPU-minutes.", "Of these, the runs added for a study of the band edges with spin–orbit coupling (methods run: r²SCAN+SOC) used 5.3 vCPU-minutes.", "A calculation may also rest on runs that weren't added for it."]}}